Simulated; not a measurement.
{"formula": "SrCaN4", "space_group": "C2", "property": "magnetic moments under pressure", "method": {"name": "r²SCAN, from cells of slightly less and more volume with the shape and atoms relaxed, at 0 K", "program": "dft", "known_error": "In our tests of r²SCAN on three strongly magnetic metals, the net moment's fall with pressure was within 12% of the measured one in two of them, but three times too small in YFe₂, and in 29 crystals whose d ln m/d ln V was 1 or more, another meta-GGA found no magnetic order in half, and typically differed by a factor of two in the rest."}, "caution": "The crystal's structure or ground state is in some doubt; see the notes after the results.", "values": {"log_moment_slope_with_log_volume": 1.18, "hydrostatic_bulk_modulus_GPa": 68.3}, "structure": {"cell": {"a": 6.417, "b": 4.1, "c": 6.689, "beta": 105.2}, "sites": [["Sr", "2a", 0, 0, 0], ["Ca", "2b", 0, 0.6057, 0.5], ["N", "4c", 0.1999, 0.1756, 0.6834], ["N", "4c", 0.2022, 0.4455, 0.2113]], "relaxed_in": "r²SCAN", "starting_structure": "a calculated one from the Open Quantum Materials Database"}, "ground_state": {"method": "r²SCAN", "program": "dft", "energy_above_hull_meV_per_atom": 27, "magnetic_order": "antiferromagnetic"}, "notes_on_the_results": {"notes": ["With 2% less and more volume (steps of 0.02 in ln V), and the shape and atoms relaxed, in the same magnetic order, the pressure changes by +1.44 and −1.29 GPa, which is a bulk modulus of 68.3 GPa. Each 1% of volume changes a by 0.38%, b by 0.29% and c by 0.31%, and the angles too.", "The integral of the spin density's size, which is 0.35 μB per atom, changes by −2.42% when squeezed and by +2.32% when stretched, so d ln m/d ln V is 1.18.", "The remaining notes are on the crystal's structure and ground state.", "Only some starts reach its moments, and DFT often gives such a metal moments that the real one lacks, so this one's may not be real."]}, "run_times": {"this_property": ["r²SCAN relaxation in a fixed cell, 7 runs (12 atoms, 576 k-points, spin-polarised): from 35 s (2 steps) to 57 s (5 steps) on 16 vCPUs (AMD EPYC), summing to 5.2 min."]}}